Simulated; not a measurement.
{"formula": "U2Pu3O10", "space_group": "C2/m", "property": "magnetic ordering temperature, exchange couplings and magnons", "method": {"name": "r²SCAN+U (U = 1 eV on uranium and 1 eV on Pu) fit to collinear orders' energies, with a classical Monte Carlo", "program": "The DFT code and UppASD 6.0.2", "known_error": "Our tests had too few crystals with such spins to give its error."}, "notes": ["Because of the f moments of Pu and U, none of the figures below is given as a value.", "The couplings are from the energies of collinear orders, with the relaxed crystal held. 83 runs were made, in cells of up to 30 atoms. The k-meshes have 48 to 96 points. The order's distortion, which is averaged out of the structure, is left out of these runs too. It lowers the calculated order, so the model can understate that order's stability and its ordering temperature.", "The Curie–Weiss temperature is much rougher than an ordering temperature, and can have the wrong sign where couplings compete.", "With a U the couplings and magnons may still be too strong. Classical spins order too low, which can hide that in the temperature.", "An element's sites are numbered as they come in the structure.", "The remaining notes are on the crystal's structure and ground state.", "The ground state's moments on uranium and plutonium are the spins alone, without the orbital moments that spin–orbit coupling brings. The real moments on uranium and plutonium, and their order, may be quite different, or they may vanish.", "In our tests on UO₂, CeO₂ and CeF₃, the gap in r²SCAN+U was about 1 to 3 eV too narrow (against the measured gaps in Chen and Kaltsoyannis, J. Phys. Chem. C 126, 11426, 2022; Lukens et al., Chemical Science, 2023; and Itoh et al., Journal of Luminescence, 2009).", "r²SCAN+U can choose the wrong magnetic order, or give one to a crystal that really has none."], "caution": "The crystal's structure or ground state is in some doubt; see the notes after the results.", "values": {"curie_temperature_K": null}, "structure": {"cell": {"a": 12.136, "b": 5.432, "c": 8.595, "beta": 134.99}, "sites": [["U", "4i", 0.2006, 0, 0.8003], ["Pu", "2a", 0, 0, 0], ["Pu", "4i", 0.3991, 0, 0.5997], ["O", "4h", 0, 0.2497, 0.5], ["O", "8j", 0.1014, 0.2507, 0.9021], ["O", "8j", 0.2002, 0.2524, 0.3009]], "relaxed_in": "r²SCAN+U (U = 1 eV on uranium and 1 eV on Pu)", "starting_structure": "a guess, made by putting other elements into another crystal's structure, and relaxing or resizing it with learned potentials"}, "ground_state": {"method": "r²SCAN+U", "program": "dft", "energy_above_hull_meV_per_atom": 5, "magnetic_order": "ferromagnetic"}, "notes_on_the_results": {"notes": ["They are fitted to E = −Σ J e·e over pairs of unit vectors, so a positive J favours parallel spins. There are 45 couplings, out to 7.7 Å, which take in those of longer bonds. Of the couplings, 30 are too small to tell from none, and taken as none. The fit has no separate term for 6 bonds within that reach, the shortest at 7.68 Å, so their couplings are either missing or taken in by others. The fit misses the energies by 1.5 meV per spin, where those energies span 45 meV per spin. So large a misfit could hide weak couplings that matter, so the results are rough. The spins are U 2.0, Pu1 4.0 and Pu2 4.0 μB, by the orders' net moments. Spin–orbit coupling is left out, and the functional describes the f moments of Pu and U badly, so what follows may be far from the truth.", "The chief couplings in meV, each with the first atom's number of such neighbours: Pu2–Pu2 −1.6 (2 at 3.83 Å), −2.6 (1 at 5.43 Å); U–Pu2 +3.8 (1 at 3.83 Å), +6.6 (1 at 3.85 Å), +4.1 (2 at 3.85 Å), +3.8 (2 at 3.85 Å), +1.8 (1 at 5.44 Å); U–Pu1 +11.1 (1 at 3.84 Å), +3.7 (2 at 3.84 Å), +1.6 (4 at 6.66 Å); Pu1–Pu2 +1.3 (4 at 3.84 Å), −1.8 (4 at 6.66 Å); Pu1–Pu1 −5.4 (2 at 5.43 Å); U–U −1.7 (4 at 6.66 Å).", "All of one atom's couplings add up to: U +46.1, Pu1 +36.8, Pu2 +21.2 meV.", "In the model this order is stable against every small turn, so no spiral, canting or other order lies lower.", "In a classical Monte Carlo (UppASD) it orders at 94 K, against 141 K in mean field. The Curie–Weiss temperature is +84 K for these classical spins.", "Magnons, by UppASD's linear spin-wave theory without anisotropy: their band is 73 meV wide, and the stiffness D of ħω = Dq² is 34 meV Å², the geometric mean of three principal values that run from 15 to 66. That is an exchange stiffness A of 1.1 pJ/m.", "With the same couplings, quantum spins that all had one S would have mean-field and Curie–Weiss temperatures (S + 1)/S times as large as these classical ones. But the model's moments differ in size, and if the real spins do too, no such factor holds.", "The remaining notes are on the crystal's structure and ground state.", "An order of the f orbitals shifts atoms by up to 0.05 Å, which is averaged out in the structure that is given."]}, "run_times": {"this_property": ["r²SCAN+U single point, 83 runs (spin-polarised): from 3.6 min (15 atoms, 96 k-points) to 85 min (30 atoms, 60 k-points) on 16 vCPUs, summing to 39 h.", "r²SCAN+U single point, with its SCF unconverged, 11 runs (30 atoms, spin-polarised): from 7.2 min to 46 min (both of those: 54 k-points) on 16 vCPUs (Intel Xeon), summing to 3.0 h.", "UppASD, classical Heisenberg Monte Carlo temperature scan with the model's ground state and spin waves (5 spins and 44 couplings per cell, supercells of some thousands of spins): 24 s on 16 vCPUs (AMD EPYC).", "Together these used 675 vCPU-hours."]}}